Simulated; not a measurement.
{"formula": "CsPuGeSe3", "space_group": "P2_1/m", "property": "orbital make-up of the electronic states", "method": {"name": "r²SCAN+rVV10, with Löwdin's projections of the states", "program": "our DFT code", "known_error": "In our tests on 61 crystals, our DFT code and VASP agreed within 0.05 eV on a centre and 1 point on a share nine times in ten, but another choice of orbitals often changes a share by 10 to 60% of itself, and typically moves a centre by 0.1 eV, or by 0.3 for an early metal's d and 0.7 for a metal's p."}, "notes": ["Our DFT code projects the states on free atoms' orbitals, made orthogonal by Löwdin's method, and our own script averages over energy, so counts and shares are approximate.", "A shell's centre is the mean energy of the middle 80% of its filled states, over all its element's atoms, and its marks are the means around their 10% and 90% points. Its count includes its share of the bonds, so a formally empty shell has one too.", "Energies are from the valence-band top, and states are counted down to −12 eV, or −17 for Cs 5p, Pu 6d, Ge 4s, Ge 4p and Se 4p. A shell may have gaps between its marks, so its centre is a mean and needn't be a level. Weight in a distant band can pull a mark far out, and the centre too.", "In reality the 5f states of Pu are much changed by spin–orbit coupling and by correlation, which are left out, so their figures are only a rough guide.", "The shares of the highest filled and the lowest empty state are means over any states that are degenerate with them. Those within 0.3 eV can differ, since a flatter band nearby can outweigh that state.", "The rest of the states lies in shells that aren't named, such as most elements' outer s, or in no orbital, as between the atoms. Most metals' empty p shells aren't projected on, so their neighbours' counts and shares take in part of that weight.", "The empty d shell of Cs isn't projected on, so the other atoms' shares take in part of that weight.", "The d shell of Pu is wide enough to take in part of the neighbours' states, so its weight in the filled states can be too high.", "These states are calculated without spin–orbit coupling, which would split Cs 5p and Se 4p, and could mix or swap the make-up of the band edges.", "The remaining notes are on the crystal's structure and ground state.", "A partly filled 5f shell has several states in r²SCAN, and a calculation can end in one that is up to 0.1 eV per atom above the lowest, with another gap and another ranking of the magnetic orders.", "r²SCAN puts the filled 5f levels of plutonium too high and the empty ones too low, so the real gap may be much wider than r²SCAN's.", "The ground state's two gaps alone don't show whether spin–orbit coupling has inverted the bands.", "With spin–orbit coupling a gap in r²SCAN+rVV10 is usually too narrow, unless the bands are inverted, so it needn't be nearer the real one than the gap without.", "r²SCAN+rVV10 can choose the wrong magnetic order, or give one to a crystal that really has none."], "caution": "The crystal's structure or ground state is in some doubt; see the notes after the results.", "values": {"filled_shells": {"Cs 5p": {"electrons_per_atom": 6.0, "centre_eV": -9.1, "lower_mark_eV": -9.4, "upper_mark_eV": -8.7}, "Pu 6d": {"electrons_per_atom": 2.0, "centre_eV": null, "lower_mark_eV": null, "upper_mark_eV": -1.8}, "Pu 5f": {"electrons_per_atom": 5.3, "centre_eV": -0.7, "lower_mark_eV": -2.0, "upper_mark_eV": -0.1}, "Ge 4s": {"electrons_per_atom": 1.7, "centre_eV": -7.63, "lower_mark_eV": -12.2, "upper_mark_eV": -1.5}, "Ge 4p": {"electrons_per_atom": 2.1, "centre_eV": null, "lower_mark_eV": null, "upper_mark_eV": -1.7}, "Se 4p": {"electrons_per_atom": 4.6, "centre_eV": -2.67, "lower_mark_eV": -4.5, "upper_mark_eV": -1.5}}, "shares_within_0.3_eV_of_the_valence_band_top_percent": {"Pu 5f": 88, "Se 4p": 9, "Pu 6d": 1, "Ge 4p": 1, "the rest": 1}, "shares_within_0.3_eV_of_the_conduction_band_bottom_percent": {"Pu 5f": 80, "Ge 4p": 8, "Se 4p": 5, "Pu 6d": 3, "Ge 4s": 2, "the rest": 3}, "shares_of_the_highest_filled_state_percent": {"Pu 5f": 85, "Se 4p": 13, "Pu 6d": 1, "Ge 4p": 1, "the rest": 1}, "shares_of_the_lowest_empty_state_percent": {"Ge 4p": 53, "Se 4p": 16, "Ge 4s": 10, "Pu 5f": 2, "Pu 6d": 1, "the rest": 17}, "other_spins_edge_below_the_valence_band_top_eV": 0.71, "other_spins_edge_above_the_conduction_band_bottom_eV": 0.02, "top_and_bottom_have_opposite_spins": true}, "structure": {"cell": {"a": 9.092, "b": 4.085, "c": 11.572, "beta": 110.61}, "sites": [["Cs", "2e", 0.2402, 0.25, 0.2842], ["Pu", "2e", 0.64, 0.25, 0.1583], ["Ge", "2e", 0.1245, 0.25, 0.5578], ["Se", "2e", 0.1117, 0.25, 0.7648], ["Se", "2e", 0.5992, 0.25, 0.8988], ["Se", "2e", 0.682, 0.25, 0.4236]], "relaxed_in": "r²SCAN+rVV10", "starting_structure": "a calculated one from the Alexandria database"}, "ground_state": {"method": "r²SCAN+rVV10", "program": "our DFT code", "energy_above_hull_meV_per_atom": 48, "magnetic_order": "ferromagnetic", "kind_of_order_is_decided_in_this_method": false}, "notes_on_the_results": {"notes": ["Part of Pu 6d lies far down, among the s bands, which pull its lower mark down to −12.9 eV, and can pull its centre too, which comes out at −4.59 eV, so neither is given as a value.", "Part of Ge 4p lies far down, among the s bands, which pull its lower mark down to −11.8 eV, and can pull its centre too, which comes out at −4.34 eV, so neither is given as a value.", "The highest energy at which Cs 5p holds most of the states is −8.70 eV, with no empty range between that and the next filled states.", "The remaining notes are on the crystal's structure and ground state.", "The ground state's moments on plutonium are the spins alone, without the orbital moments that spin–orbit coupling brings. The real moments on plutonium, and their order, may be quite different, or they may vanish.", "The magnetic order is undecided, since the lowest states are too close to rank with confidence.", "The gap depends on the order: in r²SCAN+rVV10 and on the same k-points, another state, with opposed spins and no net moment, has a gap that is 0.07 eV wider."]}, "run_times": {"this_property": ["Our DFT code, r²SCAN+rVV10 single point with density of states (24 atoms, 48 k-points, 245-point k-mesh for the density of states, spin-polarised): 22 min on 16 vCPUs (Intel Xeon)."]}}